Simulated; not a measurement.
{"formula": "Ti3CrRu4", "space_group": "P4/mmm", "property": "magnetocrystalline anisotropy and orbital moments", "method": {"name": "r²SCAN with spin–orbit coupling, in the projected form, by second variation, summed by tetrahedra", "program": "dft", "known_error": "On 20 ferromagnetic metals in our tests, given their measured structures and orders, it had the measured easy direction for 16 and the anisotropy constant within a factor of two for 10, but another order can reverse its sign. r²SCAN has no unique form for spins that can tilt. On 60 random magnets with small cells, in the DFT code but with smearing, older PAW data and coarser k-meshes, the spin–orbit part in its multicollinear form, which we trust less, differed from the projected form's by a median of 21%, and had the other sign for 6. In the projected form, second variation came within 10% of self-consistent runs for 56 of the 58 of those that had both."}, "notes": ["In the calculated order, spins are opposed in half of the Cr–Cr pairs at 3.06 Å and in all at 4.33 Å. The real crystal's pattern can be another.", "The anisotropy is for 0 K, and includes the dipolar energy. We haven't tested the orbital moments against measurements.", "An element's sites are numbered as they come in the structure.", "The remaining notes are on the crystal's structure and ground state.", "r²SCAN puts the magnetic metals Cr, Fe and Co too low in energy beside many of their compounds, so one that has been made can seem unstable, most of all where that element is among its competing phases.", "r²SCAN can give a metal moments that are too large, or that the real one lacks, and can choose the wrong order."], "values": {"anisotropy_constant_MJ_per_m3": 0.38, "anisotropy_energy_meV_per_magnetic_atom": 0.27, "easy_axis": "c", "hard_axis": "a", "direction_is_clear_of_the_k_point_error": true, "orbital_moments_μB": {"spins along c": {"Ti2": -0.004, "Cr": -0.013}, "spins along b": {"Ti2": -0.004, "Cr": -0.007}}}, "structure": {"cell": {"a": 3.06, "c": 12.12}, "sites": [["Ti", "1a", 0, 0, 0], ["Ti", "2g", 0, 0, 0.2542], ["Cr", "1b", 0, 0, 0.5], ["Ru", "2h", 0.5, 0.5, 0.1264], ["Ru", "2h", 0.5, 0.5, 0.3769]], "relaxed_in": "r²SCAN", "starting_structure": "a calculated one from the Alexandria database"}, "ground_state": {"method": "r²SCAN", "program": "dft", "energy_above_hull_meV_per_atom": 51, "magnetic_order": "antiferromagnetic"}, "notes_on_the_results": {"notes": ["Spin–orbit coupling is added to the collinear state by second variation. In r²SCAN the spin moments within atomic spheres are Cr ±2.55 μB.", "The easiest direction is c. Spins along b cost 0.268 meV per magnetic atom more, and along a, the hardest, 0.324. The barrier between the first two is K = 0.379 MJ/m³, to within about 0.012 from the k-points and how they are summed. The order has less symmetry than the crystal, and this is for the domain whose spins are reversed by the shortest step along b and kept by that along a.", "In meV per magnetic atom, the energy along b less that along c is made of +0.240 from spin–orbit coupling in second variation with smearing, −0.016 from removing the smearing and +0.045 from the dipolar fields between the atoms (without a sample's shape). Half the change in each element's spin–orbit energy is Ti −0.006, Cr +0.074, Ru +0.163. That splits what two elements cause together equally between them, and would add up to the first part if second order were exact.", "Orbital moments are means over a site's atoms, projected on orthogonalised (Löwdin) atomic orbitals, in second variation, and positive where parallel to the atom's spin.", "The dipolar part is summed over the spin density of the run without spin–orbit coupling. It leaves out each atom's field on itself, taking an atom to be all the points that lie nearest to it.", "In its projected form, r²SCAN sees the spin density only along the direction that is being tested, so a tilt of the spins away from that direction has no exchange field.", "The finest k-mesh has 1,440 points. The directions' energies are summed on it by tetrahedra, which have no smearing but converge more slowly with the k-mesh. The density, the spin and orbital moments and the elements' shares have a Gaussian smearing of 0.1 eV. The PAW data and the cutoff, of 528 eV, are the defaults of the DFT code."]}, "run_times": {"this_property": ["r²SCAN single point (16 atoms, 180 k-points, spin-polarised): 34 s on 8 vCPUs (Intel Xeon).", "NumPy and SciPy, dipolar sum over the spin density: 7 s on 8 vCPUs (Intel Xeon).", "r²SCAN single point with force-theorem magnetic anisotropy, continued from the converged state, 2 runs (16 atoms, 180 k-points, spin-polarised): 1.8 min and 5.6 min (1,440-point k-mesh for the non-self-consistent bands) on 8 vCPUs (Intel Xeon).", "Together these used 64 vCPU-minutes."]}}